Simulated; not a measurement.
{"formula": "MgMoO4", "space_group": "P2/c", "property": "point defect", "of": {"defect": "Mg vacancy"}, "method": {"name": "HSE06 supercell at one k-point, with the atoms held where r²SCAN left them after a search in PBEsol, and corrected for its size", "program": "VASP 6.6.1, with our DFT code for the band gap and the permittivities, and pydefect 0.10.1 for the correction", "known_error": "This sort of defect wasn't checked systematically, but donors' levels deeper than 0.1 eV were 0.3 eV from measured ones on average, and anion vacancies' 0.5 eV."}, "notes": ["Charges from +4 to −2 were calculated, in a supercell of 96 atoms whose images lie 11.0 Å apart. There, at one mean-value k-point, away from Γ, VASP relaxed 51 defect structures with PBEsol, and then, with r²SCAN, the best at each charge that the defect held. A relaxation stops, often at its first step in the second functional, once it is predicted to gain under 4 meV more in the first or 8 meV in the second, and that gain is counted. One that runs out of steps may have up to 50 meV left. The size correction (after Kumagai and Oba) uses a static permittivity of 11.3 to 19.8 by axis.", "At a charge of 0 or above, the vacancy's holes can bond the anions around it in many ways. So further starting structures brought those anions together, or moved one towards the empty site. The most promising new structures, if any, were also relaxed in r²SCAN, and count where it finds them clearly lower. A still lower one isn't ruled out.", "Each charge's spin was chosen at a k-point that splits degenerate levels, and in PBEsol unless another came close there, so a higher one may be the true one. Only the nearest neighbours are listed, so longer bonds may be left out.", "In such a compound of Mo, HSE06's gap may be too wide as well as too narrow, and the levels' depths err with it.", "The remaining notes are on the crystal's structure and ground state.", "The gap in r²SCAN is typically 20 to 30% too narrow, by our tests."], "caution": "Some of these results are doubtful; see the notes after them.", "structure": {"cell": {"a": 4.691, "b": 5.701, "c": 4.884, "beta": 89.98}, "sites": [["Mg", "2e", 0, 0.177, 0.25], ["Mo", "2f", 0.5, 0.6895, 0.25], ["O", "4g", 0.2438, 0.1217, 0.5975], ["O", "4g", 0.2836, 0.3931, 0.0591]], "relaxed_in": "r²SCAN", "starting_structure": "a calculated one from the Materials Cloud three-dimensional crystals database, as copied in the data set Massive Atomic Diversity"}, "values": {"host_band_gap_eV": 3.95, "stable_charges": [3, 2, -2], "further_charges_may_be_stable": true, "transition_levels": [{"charges": "+3/+2", "above_valence_band_eV": 0.84, "below_conduction_band_eV": 3.11}, {"charges": "+2/-2", "above_valence_band_eV": 1.47, "below_conduction_band_eV": 2.47}]}, "ground_state": {"method": "r²SCAN", "program": "our DFT code", "energy_above_hull_meV_per_atom": 6, "magnetic_order": "none"}, "notes_on_the_results": {"notes": ["VASP then ran HSE06 on seven of the defect's structures and on the perfect cell, with the atoms held. Those are the states that were stable in r²SCAN or might become so, and the hybrid hasn't tested any other charge. The valence-band top is the perfect cell's highest level, moved by r²SCAN's step from its k-point to the true top, and the gap of 3.9 eV is HSE06's by our DFT code.", "As the Fermi level rises through the gap, the defect's charge goes from +3 to +2, then −2. (+3/+2) lies 0.84 eV above the valence-band top and 3.11 eV below the conduction-band bottom. (+2/−2) lies 1.47 eV above the valence-band top and 2.47 eV below the conduction-band bottom. It takes more than one electron at once (negative U), and there the charge +1 lies 0.24 eV higher, 0 lies 0.60 eV higher and −1 lies 0.21 eV higher.", "Counting from the valence-band top, the study from r²SCAN's energies, in the same gap, has (+4/+3) at 0.11 eV; (+3/+2) at 0.86 eV; (+2/−2) at 1.40 eV.", "At a charge of −2, its 6 nearest O (at first 2.04 to 2.18 Å away) move about 0.1 Å outwards. At a charge of +2, with two unpaired electrons and 94% of the atoms' spin on two O, one O atom nearby moves 1.8 Å, into the empty site, and then has 1 O at 1.22 Å. At a charge of +3, with one unpaired electron and 92% of the atoms' spin on three O, one O atom nearby moves 2.1 Å, into the empty site, and then has 2 O at 1.36 Å.", "At a charge of +4, HSE06 leaves a force of 2.1 eV/Å, net of any in the perfect cell, on an atom of a localised state that misses being stable by 0.27 eV, so that state might gain up to some tenths of an eV by relaxing.", "The study in r²SCAN has these doubts, which the hybrid hasn't tested. With the Fermi level at the valence-band top, Mo on Mg's site and a distant vacancy of Mo together cost 2.4 eV less, so there this vacancy may turn into such a pair.", "The remaining notes are on the crystal's structure and ground state.", "The crystal lies 6 meV per atom above another structure of this formula, a measured one (COD 2300504) in space group C2/m."]}, "run_times": {"this_property": ["Our DFT code, r²SCAN single point (12 atoms, 72 k-points): 7 s on 4 vCPUs (AMD EPYC).", "Our DFT code, HSE06 single point with band energies (12 atoms, 72 k-points, bands at 5 k-points): 58 s on 16 vCPUs (AMD EPYC).", "Our DFT code, r²SCAN single point with band energies (12 atoms, 160 k-points, bands at 4 k-points): 10 s on 4 vCPUs (AMD EPYC).", "Our DFT code, r²SCAN DFPT Γ-point phonons, permittivity and Born charges with their ground state (12 atoms, 108 k-points, further k-points of its own for the field's response): 21 s on 16 vCPUs (Intel Xeon).", "pydefect, finite-size charge corrections, 63 runs: 2 to 4 s each on 4 vCPUs, summing to 2.7 min.", "Its runs, timed or not, include those on the perfect crystal, and the semilocal search for the defect's structures."]}}